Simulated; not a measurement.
{"formula": "Y3Ag3HfSe8", "space_group": "R-3m", "property": "effective masses", "method": {"name": "r²SCAN+rVV10 without spin–orbit coupling or phonons, as the bare bands' conductivity masses, averaged over each edge's carriers at 300 K", "program": "The DFT code and BoltzTraP2 26.3.1", "known_error": "In our tests against HSE06 with spin–orbit coupling, r²SCAN's mean masses were 8% off for the electrons of 12 semiconductors and 13% off for the holes of nine, which were mostly too light."}, "notes": ["A carrier's mass is the harmonic mean over directions.", "The distance to the next band is the least at one k-point, among the states within 0.1 eV of the edge.", "Coordinates of k are in the reciprocal axes of the conventional cell.", "The remaining notes are on the crystal's structure and ground state.", "r²SCAN+rVV10 puts Cu's and Ag's filled d levels too high, so such a compound's gap is typically 0.6 to 1.1 eV too narrow, and can close.", "With spin–orbit coupling a gap in r²SCAN+rVV10 is usually too narrow, so it needn't be nearer the real one than the gap without."], "caution": "Some of these results are doubtful; see the notes after them.", "structure": {"cell": {"a": 8.133, "c": 19.52}, "sites": [["Ag", "9d", 0.5, 0, 0.5], ["Y", "9e", 0.5, 0, 0], ["Hf", "3a", 0, 0, 0], ["Se", "6c", 0, 0, 0.2508], ["Se", "18h", 0.1583, 0.8417, 0.0787]], "relaxed_in": "r²SCAN+rVV10", "starting_structure": "a calculated one from the Alexandria database"}, "values": {"electron_mass_mₑ": 0.9, "electron_masses_by_direction_mₑ": {"in the ab plane": 0.68, "along c": 2.6}, "electron_density_of_states_mass_mₑ": 2.7, "effective_density_of_conduction_states_at_300_K_per_cm3": 1.1e+20, "conduction_bottom_at": "zone-boundary point k = (0, 0, 1.5)", "distance_to_the_next_conduction_band_eV": 0.0, "hole_mass_mₑ": 0.59, "hole_masses_by_direction_mₑ": {"in the ab plane": 0.68, "along c": 0.46}, "hole_density_of_states_mass_mₑ": 3.8, "effective_density_of_valence_states_at_300_K_per_cm3": 1.8e+20, "valence_top_at": "near k = (0.22, 0.22, 0)", "distance_to_the_next_valence_band_eV": 0.0}, "ground_state": {"method": "r²SCAN+rVV10", "program": "dft", "energy_above_hull_meV_per_atom": 50, "magnetic_order": "none"}, "notes_on_the_results": {"notes": ["The valence band comes within 0.02 eV of its top at the zone-boundary point k = (0, 0, 1.5) too.", "With spin–orbit coupling the conduction bottom is at Γ, so the electrons' masses may differ from these."]}, "run_times": {"this_property": ["r²SCAN+rVV10 single point with band energies, 2 runs (15 atoms, 3×3×3 k-mesh): 10 s (bands at 1 k-point) and 14 s (bands at 19 k-points) on 4 vCPUs (AMD EPYC).", "r²SCAN+rVV10 single point with band energies, 5 runs (15 atoms, 3×3×3 k-mesh): from 18 s (bands at 133 k-points) to 40 s (bands at 320 k-points) on 16 vCPUs (AMD EPYC), summing to 2.5 min.", "BoltzTraP2, band interpolation and Boltzmann transport (15 atoms, 7 bands, 624 irreducible k-points): 14 s on 4 vCPUs (AMD EPYC).", "Together these used 42 vCPU-minutes."]}}